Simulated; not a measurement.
{"formula": "Ca2Mg3In2", "space_group": "C2/m", "property": "electric field gradients and quadrupole couplings", "method": {"name": "r²SCAN", "program": "dft", "known_error": "In our tests on 74 crystals, 83 quadrupole couplings of various elements lay typically 10% from the measured ones, and within 25% four times in five, though small ones can be far off."}, "notes": ["The gradients are for atoms at rest. Vzz is the tensor's principal value of largest size. A coupling is the size of eQVzz/h, for the isotope's tabulated quadrupole moment Q (Stone, IAEA, INDC(NDS)-0833, 2021). A site's number counts its element's sites in the structure's order.", "Spin–orbit coupling is left out, which can move the gradients at and beside In. In our tests it moved some heavy elements' by next to nothing, and Bi's in Bi₂Se₃ by over half."], "caution": "Some of these results are doubtful; see the notes after them.", "values": {"sites": {"Ca": {"Vzz_1e21_V_per_m2": -0.8, "asymmetry": 0.16, "isotope": "43Ca", "quadrupole_coupling_size_MHz": 0.792, "highest_NQR_line_MHz": 0.169}, "Mg1": {"Vzz_1e21_V_per_m2": -1.8, "asymmetry": 0.08, "isotope": "25Mg", "quadrupole_coupling_size_MHz": 8.64, "highest_NQR_line_MHz": 2.59}, "Mg2": {"Vzz_1e21_V_per_m2": 1.02, "asymmetry": 0.75, "isotope": "25Mg", "quadrupole_coupling_size_MHz": 4.9, "highest_NQR_line_MHz": 1.35}, "In": {"Vzz_1e21_V_per_m2": 10.8, "asymmetry": 0.26, "Vzz_axis": "towards a neighbouring In", "isotope": "115In", "quadrupole_coupling_size_MHz": 202, "highest_NQR_line_MHz": 33.4}}}, "structure": {"cell": {"a": 11.221, "b": 4.825, "c": 7.358, "beta": 103.65}, "sites": [["Ca", "4i", 0.3821, 0, 0.6426], ["Mg", "2a", 0, 0, 0], ["Mg", "4i", 0.3101, 0, 0.1134], ["In", "4i", 0.1015, 0, 0.6768]], "relaxed_in": "r²SCAN", "starting_structure": "a calculated one from the Alexandria database"}, "ground_state": {"method": "r²SCAN", "program": "dft", "energy_above_hull_meV_per_atom": 62, "magnetic_order": "none"}, "notes_on_the_results": {"notes": ["By Löwdin's projections, In's p orbital along the axis of Vzz holds 0.94 electrons, and the two across it 1.17 each on average. These counts move charge from anions to cations, so they compare only between sites with like neighbours, and to about 0.03 electron. In our tests such counts followed large changes of a gradient, but not always those of about 10%.", "At Ca, Mg1 and Mg2, a coarser mesh of k-points may change the gradient by up to a quarter, or by 0.04 × 10²¹ V/m² where it is small."]}, "run_times": {"this_property": ["r²SCAN single point with electric field gradients, 2 runs (7 atoms): 10 s (972 k-points) and 22 s (2,160 k-points) on 16 vCPUs (AMD EPYC).", "r²SCAN single point (7 atoms, 480 k-points): 10 s on 16 vCPUs (AMD EPYC).", "Together these used 11 vCPU-minutes."]}}